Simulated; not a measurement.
{"formula": "Tl3YU2Te6", "space_group": "C2/m", "property": "orbital make-up of the electronic states", "method": {"name": "r²SCAN+rVV10, with Löwdin's projections of the states", "program": "our DFT code", "known_error": "In our tests on 61 crystals, our DFT code and VASP agreed within 0.05 eV on a centre and 1 point on a share nine times in ten, but another choice of orbitals often changes a share by 10 to 60% of itself, and typically moves a centre by 0.1 eV, or by 0.3 for an early metal's d and 0.7 for a metal's p."}, "notes": ["Our DFT code projects the states on free atoms' orbitals, made orthogonal by Löwdin's method, and our own script averages over energy, so counts and shares are approximate.", "A shell's centre is the mean energy of the middle 80% of its filled states, over all its element's atoms, and its marks are the means around their 10% and 90% points. Its count includes its share of the bonds, so a formally empty shell has one too.", "Energies are from the valence-band top, and states are counted down to −12 eV, or −17 for Tl 6s, Tl 6p, Y 4d, U 6d, Te 5s and Te 5p. A shell may have gaps between its marks, so its centre is a mean and needn't be a level. Weight in a distant band can pull a mark far out, and the centre too.", "In reality the 5f states of U are much changed by spin–orbit coupling and by correlation, which are left out, so their figures are only a rough guide.", "The shares of the highest filled and the lowest empty state are means over any states that are degenerate with them. Those within 0.3 eV can differ, since a flatter band nearby can outweigh that state.", "The rest of the states lies in shells that aren't named, such as most elements' outer s, or in no orbital, as between the atoms. Most metals' empty p shells aren't projected on, so their neighbours' counts and shares take in part of that weight.", "The d shells of Y and U are wide enough to take in part of the neighbours' states, so their weight in the filled states can be too high.", "These states are calculated without spin–orbit coupling, which would split Te 5p and Tl 6p.", "The remaining notes are on the crystal's structure and ground state.", "A partly filled 5f shell has several states in r²SCAN, and a calculation can end in one that is up to 0.1 eV per atom above the lowest, with another gap and another ranking of the magnetic orders.", "The ground state's moments on uranium are the spins alone, without the orbital moments that spin–orbit coupling brings. The real moments on uranium, and their order, may be quite different, or they may vanish.", "With moments on an open 5f shell, the gap in r²SCAN+rVV10 was typically one to two thirds of HSE06's in our tests, both without spin–orbit coupling, which may narrow them.", "With spin–orbit coupling a gap in r²SCAN+rVV10 is usually too narrow, so it needn't be nearer the real one than the gap without.", "r²SCAN+rVV10 can choose the wrong magnetic order, or give one to a crystal that really has none."], "caution": "The crystal's structure or ground state is in some doubt; see the notes after the results.", "values": {"filled_shells": {"Tl 6s": {"electrons_per_atom": 1.9, "centre_eV": -5.46, "lower_mark_eV": -6.5, "upper_mark_eV": -1.8}, "Tl 6p": {"electrons_per_atom": 1.0, "centre_eV": null, "lower_mark_eV": null, "upper_mark_eV": -2.1}, "Y 4d": {"electrons_per_atom": 1.8, "centre_eV": null, "lower_mark_eV": null, "upper_mark_eV": -1.4}, "U 6d": {"electrons_per_atom": 2.1, "centre_eV": null, "lower_mark_eV": null, "upper_mark_eV": -1.8}, "U 5f": {"electrons_per_atom": 3.2, "centre_eV": -0.28, "lower_mark_eV": -1.7, "upper_mark_eV": -0.1}, "Te 5s": {"electrons_per_atom": 1.7, "centre_eV": -11.25, "lower_mark_eV": -12.0, "upper_mark_eV": -10.0}, "Te 5p": {"electrons_per_atom": 4.4, "centre_eV": -2.77, "lower_mark_eV": -4.5, "upper_mark_eV": -1.7}}, "shares_within_0.3_eV_of_the_valence_band_top_percent": {"U 5f": 89, "Te 5p": 5, "U 6d": 2, "Y 4d": 2, "Tl 6p": 1, "the rest": 1}, "shares_within_0.3_eV_of_the_conduction_band_bottom_percent": {"U 6d": 49, "Y 4d": 25, "Te 5p": 10, "U 5f": 6, "Tl 6p": 2, "Te 5s": 1, "the rest": 8}, "shares_of_the_highest_filled_state_percent": {"U 5f": 84, "Te 5p": 12, "Y 4d": 1, "U 6d": 1, "the rest": 1}, "shares_of_the_lowest_empty_state_percent": {"U 6d": 52, "Y 4d": 26, "Te 5p": 10, "Te 5s": 1, "the rest": 10}}, "structure": {"cell": {"a": 7.766, "b": 13.433, "c": 8.509, "beta": 107.69}, "sites": [["Tl", "2a", 0, 0, 0], ["Tl", "4g", 0, 0.3308, 0], ["Y", "2d", 0, 0.5, 0.5], ["U", "4h", 0, 0.166, 0.5], ["Te", "4i", 0.2472, 0, 0.7215], ["Te", "8j", 0.2363, 0.3364, 0.7191]], "relaxed_in": "r²SCAN+rVV10", "starting_structure": "a calculated one from the Alexandria database"}, "ground_state": {"method": "r²SCAN+rVV10", "program": "our DFT code", "energy_above_hull_meV_per_atom": 3, "magnetic_order": "antiferromagnetic"}, "notes_on_the_results": {"notes": ["Part of Tl 6p lies far down, among the s bands, which pull its lower mark down to −11.3 eV, and can pull its centre too, which comes out at −4.55 eV, so neither is given as a value.", "Part of Y 4d lies far down, among the s bands, which pull its lower mark down to −9.2 eV, and can pull its centre too, which comes out at −3.15 eV, so neither is given as a value.", "Part of U 6d lies far down, among the s bands, which pull its lower mark down to −10.8 eV, and can pull its centre too, which comes out at −3.72 eV, so neither is given as a value.", "The remaining notes are on the crystal's structure and ground state.", "The ground state's band edges weren't searched for again with spin–orbit coupling, so its gap with that may be too wide."]}, "run_times": {"this_property": ["Our DFT code, r²SCAN+rVV10 single point with density of states (24 atoms, 48 k-points, 240-point k-mesh for the density of states, spin-polarised): 21 min on 16 vCPUs (AMD EPYC)."]}}